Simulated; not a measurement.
{"formula": "TiPd6In", "space_group": "P4/mmm", "property": "surface energy and work function", "of": {"face": "(1 0 1)", "termination": "half a plane of PdIn, with 2 Pd at 0.88 Å beneath it as cut"}, "method": {"name": "r²SCAN on a slab", "program": "dft", "known_error": "In our r²SCAN tests, work functions were 0.2 eV too low on average and up to 0.7 (37 faces of 16 crystals), and five elements' mean surface energies within 21% of measurement; compounds' are untested."}, "notes": ["The surface stress is rough: in our test on one face of a metal, it went from 0.8 to 1.9 N/m with the mesh and the thickness.", "The cut leaves half of one plane on each side, and a face that ends in a whole plane can have very different values.", "The slab is bare and stoichiometric. A learned potential (PET-OMat) chose its cut and starting positions, from which r²SCAN relaxed it. A reconstruction may have been missed, and no other thickness was tried."], "values": {"surface_energy_J_per_m2": 1.84, "work_function_eV": 4.41, "tensile_surface_stress_averaged_over_directions_N_per_m": 1.5, "outer_atoms_move_out_from_slab_middle_A": {"Pd": -0.17, "In": -0.13}}, "structure": {"cell": {"a": 3.949, "c": 7.884}, "sites": [["Ti", "1a", 0, 0, 0], ["Pd", "1c", 0.5, 0.5, 0], ["Pd", "1d", 0.5, 0.5, 0.5], ["Pd", "4i", 0, 0.5, 0.239], ["In", "1b", 0, 0, 0.5]], "relaxed_in": "r²SCAN", "starting_structure": "a calculated one from the Alexandria database", "slab": {"atoms": 48, "thickness_A": 10.6, "surface_cell": {"a": 7.9, "b": 8.82, "gamma": 90.0}}}, "ground_state": {"method": "r²SCAN", "program": "dft", "energy_above_hull_meV_per_atom": 0, "magnetic_order": "none"}, "notes_on_the_results": {"notes": ["The cut breaks 28.7 Pd–Pd (2.73 to 2.85 Å), 17.2 Pd–In (2.79 to 2.85 Å) and 11.5 Ti–Pd (2.73 to 2.79 Å) bonds per nm², for the two new faces together.", "Another cut of this face gives 1.83 J/m², as the mean of its two sides."]}, "run_times": {"this_property": ["The learned potential PET-OMat, first guess at the structure, which DFT may not use (8 atoms): 14 s on 4 vCPUs (Intel Xeon).", "The learned potential PET-OMat, screening and relaxations of candidate slabs, 3 runs (at most 112 atoms): from 18 s (1 face) to 2.9 min (13 faces) on 16 vCPUs (AMD EPYC), summing to 4.0 min.", "r²SCAN relaxation in a fixed cell, 5 runs (cell with vacuum): from 17 s (16 atoms, 100 k-points, 4 steps) to 74 s (48 atoms, 25 k-points, 5 steps) on 16 vCPUs, summing to 3.8 min.", "r²SCAN single point, 4 runs: from 35 s (8 atoms, 1,764 k-points) to 95 s (8 atoms, 1,862 k-points) on 4 vCPUs (Intel Xeon), summing to 4.5 min.", "r²SCAN single point, 5 runs: from 29 s (16 atoms, 931 k-points) to 3.2 min (48 atoms, 49 k-points, cell with vacuum) on 16 vCPUs, summing to 7.1 min.", "Together these used 4.3 vCPU-hours.", "These runs were for 5 cuts of its faces together."]}}